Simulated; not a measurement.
{"formula": "BiIn2Se4", "space_group": "P4/nnc", "property": "point defect", "of": {"defect": "O on Se's site"}, "method": {"name": "r²SCAN+rVV10 supercell at one k-point, searched from several starting structures in PBEsol, corrected for its size, and set against HSE06's band edges", "program": "VASP 6.6.1, with our DFT code for the band edges and the permittivity, and pydefect 0.10.1 for the correction"}, "notes": ["Charges from +4 to −2 were calculated, in a supercell of 56 atoms whose images lie 11.1 Å apart. There, at one mean-value k-point, away from Γ, VASP relaxed 23 defect structures with PBEsol, and then, with r²SCAN+rVV10, the best at each charge that the defect held. A relaxation stops, often at its first step in the second functional, once it is predicted to gain under 4 meV more in the first or 8 meV in the second, and that gain is counted. One that runs out of steps may have up to 50 meV left. The size correction (after Kumagai and Oba) uses a static permittivity of 10.6 to 19.8 by axis.", "An electron that might trap itself beside it wasn't sought. Only the nearest neighbours are listed, so longer bonds may be left out.", "The remaining notes are on the crystal's structure and ground state.", "Without spin–orbit coupling, the gap in r²SCAN+rVV10 of a compound of Pb, Bi or Po can be far wider than the real one, as it is in PbTe and Bi₂Te₃.", "With spin–orbit coupling a gap in r²SCAN+rVV10 is usually too narrow, so it needn't be nearer the real one than the gap without."], "caution": "Some of these results are doubtful; see the notes after them.", "structure": {"origin_choice": 2, "cell": {"a": 7.837, "c": 13.611}, "sites": [["Bi", "4e", 0.25, 0.25, 0.1322], ["In", "4c", 0.25, 0.75, 0.75], ["In", "4d", 0.25, 0.75, 0], ["Se", "16k", 0.064, 0.5789, 0.1257]], "relaxed_in": "r²SCAN+rVV10", "starting_structure": "a guess, made by putting other elements into another crystal's structure, and relaxing or resizing it with learned potentials"}, "values": {"stable_charges": null, "transition_levels": null, "formation_energy_with_fermi_level_at_valence_band_top_eV": null, "formation_energy_with_fermi_level_in_mid_gap_eV": null}, "ground_state": {"method": "r²SCAN+rVV10", "program": "our DFT code", "energy_above_hull_meV_per_atom": 0, "magnetic_order": "none"}, "notes_on_the_results": {"notes": ["The band edges are HSE06's, by our DFT code, 2.3 eV apart. Aligned by the mean electrostatic potential, HSE06's valence-band top lies 0.19 eV below r²SCAN+rVV10's, and its conduction-band bottom 0.16 eV above r²SCAN+rVV10's, whose gap is 1.94 eV with the supercell's settings. These values leave out spin–orbit coupling, which narrows the ground state's gap by 0.46 eV. Unless it is said below, a deep level stays put while those edges move, so its depth changes by that edge's shift.", "The defect's levels aren't settled, since at a charge of +4 the whole cell rearranged. Started from the same rearrangement, the perfect supercell gains nothing that matters in PBEsol, so the rearrangement is the defect's own, and reaches too far for this cell.", "The study goes on without counting those runs of the defect, so none of the numbers below is settled. That leaves no calculated state at a charge of +4, though one there may be stable. It may lie far lower, so any formation energy below may be far too high, and any charge beyond those that were calculated is a guess. As the Fermi level rises through the gap, the defect's charge goes from +2 to 0, then −2. (+2/0) lies 0.36 eV above the valence-band top and 1.93 eV below the conduction-band bottom. It takes more than one electron at once (negative U), and there the charge +1 lies 0.17 eV higher with its hole self-trapped (and its self-interaction taken out). (0/−2) lies 1.90 eV above the valence-band top and 0.39 eV below the conduction-band bottom. It takes more than one electron at once (negative U), and there the charge −1 lies 0.40 eV higher.", "At a charge of 0, it has 2 In at 2.13 Å and 1 Bi at 2.34 Å, where Se had 2 In at 2.61 Å and 1 Bi at 2.96 Å, and lies 0.9 Å off the site. At a charge of +2, it has 2 In at 2.12 Å and 1 Bi at 2.33 Å, where Se had 2 In at 2.61 Å and 1 Bi at 2.96 Å, and lies 0.9 Å off the site, and one Bi atom has moved 1.4 Å off its site. At a charge of −2, it has 2 In at 2.12 to 2.14 Å and 1 Bi at 2.29 Å, where Se had 2 In at 2.61 Å and 1 Bi at 2.96 Å, and lies 0.9 Å off the site, and one Se atom has moved 0.9 Å towards the defect's site.", "Formation energy, not settled: 1.01 eV with the Fermi level in mid-gap (0.29 eV at the valence-band top and 0.24 eV at the conduction-band bottom), under the conditions of growth that favour the defect most, with chemical potentials, counted from the elements at 0 K, of −2.77 eV for O and −0.73 eV for Se, in equilibrium with solid Bi₂Se₃ from the Materials Project, solid BiInSe (structure by analogy) and solid In₂O₃ from the Materials Project.", "At a charge of −2 the defect can capture a hole from the valence-band top, which frees 1.50 eV. Its luminescence isn't settled, since its levels aren't, so these numbers are only for information. The atoms then move, by 13.2 amu^½ Å in mass-weighted distance, and give 0.40 eV to phonons, so the emission peaks at 1.10 eV. By the forces that set off that motion, the phonons' mean energy is 15 meV, and so the Huang–Rhys factor is 27. That makes the band 0.18 eV wide at half its height in the cold, and 0.35 eV at 300 K. The two states' parabolas cross 0.74 eV up, which is the classical barrier to capture without light. Any error in HSE06's gap passes into these energies. This capture is at the level (−1/−2), 1.50 eV above the valence-band top and 0.79 eV below the conduction-band bottom. That isn't among the levels above, since the state at a charge of −1 misses being stable by 0.40 eV where it comes nearest. In that state, with one unpaired electron and 37% of the atoms' spin on one In, one Bi and one Se, it has 2 In at 2.11 to 2.16 Å and 1 Bi at 2.30 Å, where Se had 2 In at 2.61 Å and 1 Bi at 2.96 Å, and lies 0.8 Å off the site.", "At a charge of +4 and +2 at least one starting structure didn't settle, or rearranged the whole cell, and is left out.", "These further numbers aren't settled. A state at a charge of +4 isn't counted, since the whole cell rearranged. If it is counted, then by r²SCAN+rVV10's own states, at +4, +3, +2, 0, −1 and −2, without the trapped one, (+4/+2) lies 0.14 eV above the valence-band top.", "The remaining notes are on the crystal's structure and ground state.", "The ground state's band edges weren't searched for again with spin–orbit coupling, so its gap with that may be too wide."], "on_the_method": {"known_error": "This sort of defect wasn't checked systematically, but donors' levels deeper than 0.1 eV were 0.4 eV from measured ones on average, and anion vacancies' 0.6 eV; formation energies were 0.5 eV off for Schottky and Frenkel pairs, nearly all in halides, and a like calculation of neutral oxygen vacancies was 0.8 eV off."}}, "run_times": {"this_property": ["Our DFT code, r²SCAN single point (28 atoms, 18 k-points): 26 s on 4 vCPUs (AMD EPYC).", "Our DFT code, r²SCAN single point (28 atoms, 75 k-points): 13 s on 16 vCPUs (AMD EPYC).", "Our DFT code, r²SCAN single point with band energies, 3 runs (28 atoms, 18 k-points): from 14 s (bands at 16 k-points) to 36 s (bands at 17 k-points) on 16 vCPUs (AMD EPYC), summing to 68 s.", "Our DFT code, HSE06 single point with band energies (28 atoms, 18 k-points, bands at 2 k-points): 4.2 min on 32 vCPUs (AMD EPYC).", "Our DFT code, r²SCAN single point with band energies (28 atoms, 32 k-points, bands at 4 k-points): 14 s on 16 vCPUs (AMD EPYC).", "Our DFT code, r²SCAN DFPT Γ-point phonons, permittivity and Born charges with their ground state (28 atoms, 16 k-points, further k-points of its own for the field's response): 2.0 min on 16 vCPUs (AMD EPYC).", "pydefect, finite-size charge corrections, 49 runs: 2 to 7 s each on 4 vCPUs, summing to 2.7 min.", "Its runs, timed or not, include those on the perfect crystal, and any on an element, but not those behind its hull of competing phases."]}}